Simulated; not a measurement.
{"formula": "Zr3Sn", "space_group": "Pm-3m", "property": "plasma frequency and Fermi velocity", "method": {"name": "r²SCAN", "program": "The DFT code and BoltzTraP2 26.3.1", "known_error": "In our tests on 28 metals, its plasma frequencies missed the measured ones by 13% in the median and were mostly too high, most of all in the magnets Fe and FeSn, at 1.7 and 2.6 times the measured."}, "notes": ["BoltzTraP2 interpolated the bands from 231 irreducible k-points. The sums over the Fermi surface are at 300 K, without spin–orbit coupling. The plasma frequency is Drude's, unscreened. All electrons are taken to have one mean free path λ, which isn't calculated. Correlations that make electrons heavier are left out."], "caution": "The crystal's structure or ground state is in some doubt; see the notes after the results.", "values": {"plasma_frequency_eV": 4.04, "rms_fermi_velocity_1e5_m_per_s": 3.81, "resistivity_times_mean_free_path_1e-16_ohm_m2": 12.2}, "structure": {"cell": {"a": 4.468}, "sites": [["Zr", "3c", 0, 0.5, 0.5], ["Sn", "1a", 0, 0, 0]], "relaxed_in": "r²SCAN", "starting_structure": "a calculated one from the Alexandria database"}, "ground_state": {"method": "r²SCAN", "program": "dft", "energy_above_hull_meV_per_atom": 30, "magnetic_order": "none"}, "notes_on_the_results": {"notes": ["On their own k-mesh, these sums have 0.96 states per eV and atom at the Fermi level.", "The remaining notes are on the crystal's structure and ground state.", "Another structure of this formula, one from the Materials Project in space group Pm-3n, lies 6 meV per atom below the crystal."]}, "run_times": {"this_property": ["r²SCAN single point with band energies, 5 runs (4 atoms, 500 k-points): from 6 s (bands at 44 k-points) to 24 s (bands at 320 k-points) on 4 vCPUs (Intel Xeon), summing to 60 s.", "BoltzTraP2, band interpolation and Boltzmann transport, 3 runs (4 atoms, 4 bands): from 4 s (231 irreducible k-points) to 5 s (110 irreducible k-points) on 4 vCPUs (AMD EPYC), summing to 14 s.", "Together these used 4.9 vCPU-minutes."]}}